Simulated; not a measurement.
{"formula": "Li2ZrF6", "space_group": "P-31m", "property": "electronic permittivity and Born charges", "method": {"name": "HSE06 perturbation theory, with the ions held, on the structure from r²SCAN", "program": "dft", "known_error": "In our tests of HSE06 on 19 crystals without moments, the electronic permittivity was typically 2% from the measured one, and at worst 35% too low."}, "notes": ["The indices and the reflectance, at normal incidence, hold well below the gap and above the vibrations, and the polarisability is by Clausius and Mossotti's relation. A single permittivity is a mean over directions, and the single index and the reflectance follow from the mean electronic permittivity. The principal indices are listed lowest first, and the birefringence is their spread.", "Tensors have x along a and y in the plane of a and b, and a Born tensor is that of the atom at its site's listed position, with a row for each direction of the field.", "The structure's stability wasn't tested in HSE06.", "The remaining notes are on the crystal's structure and ground state.", "The gap of a halide in r²SCAN is typically 25 to 35% too narrow, by our tests."], "structure": {"cell": {"a": 4.951, "c": 4.642}, "sites": [["Li", "2c", "1/3", "2/3", 0], ["Zr", "1b", 0, 0, 0.5], ["F", "6k", 0.3304, 0, 0.2431]], "relaxed_in": "r²SCAN", "starting_structure": "a measured one from the Crystallography Open Database"}, "values": {"electronic_permittivity": 2.2, "refractive_index": 1.48, "principal_refractive_indices": [1.479, 1.479, 1.488], "birefringence": 0.009, "reflectance_below_the_gap": 0.038, "electronic_polarisability_Å3_per_formula_unit": 6.71, "electronic_permittivity_tensor": [[2.19, 0, 0], [0, 2.19, 0], [0, 0, 2.21]], "born_charges_e": [{"site": "Li", "mean": 1.19, "tensor": [[1.16, 0, 0], [0, 1.16, 0], [0, 0, 1.24]]}, {"site": "Zr", "mean": 4.58, "tensor": [[4.56, 0, 0], [0, 4.56, 0], [0, 0, 4.62]]}, {"site": "F", "mean": -1.16, "tensor": [[-1.5, 0, 0.58], [0, -0.8, 0], [0.56, 0, -1.18]]}]}, "ground_state": {"method": "r²SCAN", "program": "dft", "energy_above_hull_meV_per_atom": 0, "magnetic_order": "none"}, "run_times": {"this_property": ["HSE06 single point (9 atoms, 36 k-points): 8 s on 16 vCPUs (AMD EPYC).", "HSE06 DFPT permittivity and Born charges with their ground state (9 atoms, 36 k-points, further k-points of its own for the field's response): 17 s on 16 vCPUs (AMD EPYC).", "Together these used 6.7 vCPU-minutes."]}}